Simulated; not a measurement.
{"formula": "Cd0.364Mg0.636Se", "space_group": "P6_3mc", "property": "random alloy", "of": {"alloy": "Cd1-xMgxSe", "x": 0.636}, "method": {"name": "r²SCAN+rVV10 on a special quasirandom cell of 88 atoms, at 0 K and without the entropy of mixing; the gap is HSE06's without spin–orbit coupling, self-consistent on one k-point, plus what a dense mesh adds in the end members, and with degenerate band edges averaged", "program": "The DFT code, and icet 4.0 for the arrangement", "known_error": "In our tests on 14 alloys of tetrahedral semiconductors, the gap (with spin–orbit coupling, where that was calculated) was on average 0.2 eV narrower than the measured one (mostly at low temperature); outside the nitrides the bowing was on average 0.1 eV off, and usually too small; and six alloys' interaction parameters lay on average 0.03 eV from those fitted to phase diagrams, usually above."}, "notes": ["The gap with spin–orbit coupling is HSE06's, less the 0.11 eV that the coupling takes from the end members' gaps in r²SCAN+rVV10, in proportion.", "The distances are means over each shared site's 4 nearest atoms.", "The formation energy is relative to hcp Mg, hcp Cd and trigonal Se.", "Our list of phases has no other structure of this formula, so none was compared."], "structure": {"cell": {"a": 4.244, "c": 6.892}, "sites": [[{"Cd": 0.364, "Mg": 0.636}, "2b", "1/3", "2/3", 0], ["Se", "2b", "1/3", "2/3", 0.377]], "relaxed_in": "r²SCAN+rVV10", "starting_structure": "one between the relaxed CdSe and MgSe, both begun in the structure of CdSe, which is a measured one from the Crystallography Open Database"}, "values": {"band_gap_eV": 2.8, "band_gap_with_spin_orbit_eV": 2.69, "gap_type": "direct", "valence_top_at": "Γ", "conduction_bottom_at": "Γ", "bowing_at_this_x_eV": 0.51, "end_members_gaps_in_this_structure_eV": {"CdSe": 1.58, "MgSe": 3.68}, "mixing_energy_meV_per_atom": 2.3, "interaction_parameter_eV_per_shared_site": 0.019, "formation_energy_eV_per_atom": -1.187, "density_g_per_cm3": 4.18, "volume_Å3_per_atom": 26.88, "volume_above_vegards_law_percent": -0.1, "mean_nearest_neighbour_distances_Å": {"Cd–Se": 2.64, "Mg–Se": 2.57}}, "ground_state": {"method": "r²SCAN+rVV10", "program": "dft", "energy_above_hull_meV_per_atom": 14}, "notes_on_the_results": {"notes": ["Among measured and predicted phases the hull is of MgSe (Fm-3m) and CdSe (P6_3mc), and lies 12 meV per atom below the end members in this structure, from which the mixing energy is taken.", "The structure is the supercell's average, in CdSe's symmetry, and the atoms lie up to 0.10 Å from its sites. A learned potential took the relaxation's first steps, and DFT finished it."]}, "run_times": {"this_property": ["r²SCAN+rVV10 single point, 6 runs (4 atoms): from 4 s (486 k-points) to 23 s (144 k-points, spin-polarised) on 4 vCPUs, summing to 66 s.", "r²SCAN+rVV10 relaxation, 2 runs (4 atoms, 4 steps): 9 s (144 k-points) and 16 s (108 k-points) on 4 vCPUs.", "r²SCAN+rVV10 relaxation (88 atoms, 2×2×2 k-mesh, 4 steps): 21 min on 16 vCPUs (AMD EPYC).", "r²SCAN+rVV10 single point with band energies, 6 runs (4 atoms): from 3 s (144 k-points, bands at 3 k-points) to 8 s (108 k-points, bands at 64 k-points) on 4 vCPUs, summing to 32 s.", "r²SCAN+rVV10 single point with band energies (88 atoms, 1 k-point, bands at 1 k-point): 2.4 min on 16 vCPUs (AMD EPYC).", "The learned potential PET-MAD, first guess at the structure, which DFT may not use (4 atoms): 10 s on 4 vCPUs (Intel Xeon).", "The learned potential PET-MAD, relaxations of the shaken end members, with the choice of their supercell (88 atoms): 29 s on 4 vCPUs (Intel Xeon).", "HSE06 single point with band energies, 4 runs (4 atoms, bands at 2 k-points): from 14 s (22 k-points) to 38 s (196 k-points) on 16 vCPUs (AMD EPYC), summing to 1.7 min.", "icet and the learned potential PET-MAD, search for a special quasirandom structure, and its relaxation to start DFT from (88 atoms): 29 s on 4 vCPUs (Intel Xeon).", "r²SCAN+rVV10+SOC single point with band energies, 2 runs (4 atoms, 22 k-points, bands at 2 k-points): 12 to 16 s each on 4 vCPUs (AMD EPYC).", "HSE06 single point with unfolded bands (88 atoms, 1 k-point, bands at 1 k-point): 12 min on 32 vCPUs (AMD EPYC).", "Together these used 13 vCPU-hours.", "Its runs, timed or not, include those on its pure end members."]}}